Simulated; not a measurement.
{"step": "SiH2* → SiH* + H*", "face": "NiSi₂(111)", "about": "Part of a network of reactions for the thermal atomic layer deposition of NiSi2 on itself. The slab was cut from the crystal at rev-vdW-DF2's lattice (a = 5.437 Å), and is 10.9 Å thick, with its lowest 50% of atoms held and Si outermost. In rev-vdW-DF2 it had the lowest surface energy of 18 endings of 9 low-index faces that aren't polar, each in its smallest cell, at chemical potentials midway between those of the film's equilibria with its two neighbouring solids. In rev-vdW-DF2's tests of this slab with Cl, CO and an adatom, a finer k-mesh than the energies' moved an energy of adsorption by up to 0.02 eV (2.5%), a wider cell (where the site was the same) by 0.009 eV (1.1%), and more held layers by 0.01 eV (1.2%), where the percentages are of those energies' mean size.", "method": "Plane-wave PAW DFT in our DFT code. rev-vdW-DF2 made the structures and vibrations, from starts that learned potentials proposed, and r²SCAN+rVV10, optB88-vdW and RPBE are single points on those structures. optB88-vdW is close kin to rev-vdW-DF2, so their agreement shows little, and RPBE has no dispersion, so it binds large fragments too weakly. A star marks what is adsorbed. Each fragment is alone in its cell on a clean face, where a film that grows is crowded and rough. Energies are electronic, with no zero-point energy unless they say so. The slab is Ni36Si72, with its lowest 54 atoms held, in a cell of 1.15 nm² by 27.5 Å, with a dipole correction. Its k-mesh is 2×2 shifted for structures and 3×3 shifted for energies, which are extrapolated from a Gaussian smearing of 0.2 eV. Each energy had a search for lower electronic states. rev-vdW-DF2's also tested for a magnet, and the other methods have spin only where it found one. Wavenumbers are with the slab held still, so by the reduced mass the stretch of a bond to one of its atoms is too low, by up to about half where that atom is much the lighter. Reactants and products are each at their lowest found, and apart, from runs that aren't among those timed here. Atoms count as bonded within 1.22 times the sum of their covalent radii plus 0.1 Å, and hollows of different stacking aren't told apart.", "search": "The learned potential PET-MAD began 18 scans and 40 guesses with the bonds half made, and refined the lowest, which it also tried at 24 other places. Another learned potential climbed from 32 copies of the lowest tops. DFT tried 2 of the lowest paths, and a lower one may exist. Moves between sites and conformers are taken to be faster than the step. One calculator jumped between all these structures, which is the likely cause of any warning on its trajectory's energy.", "known_errors": ["Against 15 barriers of small molecules on Ru, Rh, Ir and NiAl, derived from measurements (three are those of functionals that match molecular beams, one of them RPBE), the mean absolute error was 0.41 eV (46% of the mean size) in rev-vdW-DF2, 0.50 (55%) in r²SCAN+rVV10, 0.35 (39%) in optB88-vdW and 0.16 (18%) in RPBE. On average rev-vdW-DF2 put the 7 from the gas 0.56 eV (77%) too low, the 5 splittings on the surface 0.29 eV (31%) too low and the 3 recombinations 0.28 eV (22%) too high. In rev-vdW-DF2, 29 differences between them of over 0.2 eV (0.87 on average) were 58% off, and 86% had the right sign. So rev-vdW-DF2 missed our pass mark (0.2 eV and 25%, with differences under 50% off and 85% right in sign). RPBE met it. Trends between faces are barely tested. No measured case had a halogen, a precursor or a large ligand, or was on Mo or a silicide.", "A random 162 steps were searched again on PET-MAD alone, about three times as hard and from another seed. In rev-vdW-DF2 its top was over 0.1 eV lower (about 14% of a typical barrier) in 24, and that much higher in 11. Only 10 of the lower ones were converged saddles that lead to the products, and those were at most 0.5 eV lower.", "As a test of the program alone, VASP made r²SCAN+rVV10 single points on the same structures for 1099 steps of smaller fragments without spin. Its barriers differed from our DFT code's by a mean 0.004 eV (0.6% of their mean size), and by at most 0.03."], "outcome": "The top is a saddle that was converged on DFT's forces, with a negative curvature along its mode. DFT relaxations from its two sides gave the structures before and after it. Those could stop at 0.05 eV/Å, so either may be a shelf and no true minimum.", "top_above_the_reactants_eV": {"rev-vdW-DF2": 0.39, "r²SCAN+rVV10": 0.42, "optB88-vdW": 0.42, "RPBE": 0.37, "range": "0.05 eV, 12% of their mean size (0.03 eV without RPBE)"}, "reaction_energy_eV": {"rev-vdW-DF2": -0.1, "r²SCAN+rVV10": -0.14, "optB88-vdW": -0.12, "RPBE": -0.13, "range": "0.04 eV, 33% of their mean size (0.04 eV without RPBE)", "signs": "agree"}, "rates": {"about": "By transition-state theory, at kT/h over the highest in free energy of the top and the two sides, with no tunnelling, diffusion or count of equivalent paths. Where two fragments meet, a constant is per site, and is to be multiplied by both coverages. The adsorbate's atoms vibrate harmonically on a rigid slab, with imaginary modes and those under 50 cm⁻¹ raised to that, which understates the entropy of what is loosely bound.", "°C": [200, 300, 400], "forward": {"rev-vdW-DF2_zero_point_change_to_the_top_eV": -0.09, "rev-vdW-DF2_prefactor_over_the_top_at_300_°C_per_s": "4.8e+12", "log10_rate_constant_per_s": {"rev-vdW-DF2": [9.5, 10.1, 10.5], "r²SCAN+rVV10": [9.1, 9.8, 10.3], "optB88-vdW": [9.2, 9.9, 10.3], "RPBE": [9.7, 10.3, 10.7], "range": [0.6, 0.5, 0.4], "range_without_RPBE": [0.4, 0.3, 0.2]}}, "backward": {"rev-vdW-DF2_zero_point_change_to_the_top_eV": -0.07, "rev-vdW-DF2_prefactor_over_the_top_at_300_°C_per_s": "5.0e+12", "log10_rate_constant_per_s": {"rev-vdW-DF2": [8.2, 9.0, 9.6], "r²SCAN+rVV10": [7.4, 8.4, 9.0], "optB88-vdW": [7.7, 8.6, 9.2], "RPBE": [8.0, 8.9, 9.5], "range": [0.8, 0.6, 0.6], "range_without_RPBE": [0.8, 0.6, 0.6]}}}, "in_rev-vdW-DF2": {"apart": {"SiH2*": "Si to 1 Ni and 2 Si", "H*": "H to 1 Si", "SiH*": "Si to 1 Ni and 2 Si"}, "along_the_path": {"before": {"eV_against_the_top_on_the_structures_mesh": -0.45, "parting_Si1–H3_Å": 1.5, "bonded": "Si to 1 Ni and 2 Si"}, "top": {"eV_against_the_top_on_the_structures_mesh": 0.0, "parting_Si1–H3_Å": 1.98, "bonded": "Si to 1 Ni and 2 Si; H to 1 Si"}, "after": {"eV_against_the_top_on_the_structures_mesh": -0.58, "parting_Si1–H3_Å": 3.77, "bonded": "Si to 1 Ni and 2 Si; H to 1 Si"}}, "at_the_top": {"bonds_to_the_slab_Å": {"Si1–Si(s)": [2.38, 2.38], "Si1–Ni(s)": [2.46], "H3–Si(s)": [1.72]}, "own_bonds_Å": {"Si1–H2": 1.5}, "bader_charge_e": -0.15, "bader_charges_e": {"Si1": 0.85, "H2": -0.62, "H3": -0.38}, "work_function_eV": {"clean": 4.74, "with_it": 4.69}, "d_band_centre_of_the_bonded_atoms_when_clean_eV": -2.67, "largest_move_of_a_slab_atom_Å": 0.24, "wavenumbers_cm-1": "767i 167 264 289 472 548 700 1029 2074", "structure_Å": "Si1 0.00 0.00 1.45; H2 0.00 0.91 2.65; H3 0.00 -1.98 1.40; Ni(s) 0.00 1.09 -0.76; Si(s) -1.95 -0.07 0.08; Si(s) 1.94 -0.07 0.08; Si(s) 0.00 -3.16 0.14"}}, "run_times": ["a search for a fragment's poses with the learned potential PET-MAD (111 atoms): 238 s on 16 vCPUs (AMD EPYC).", "a search for a step's saddles with the learned potential PET-MAD (111 atoms): 1,778 s on 16 vCPUs (AMD EPYC).", "rev-vdW-DF2 search for a saddle and its ends in our DFT code, with the learned potential PET-MAD choosing the steps (111 atoms): 755 s on 16 vCPUs (AMD EPYC).", "rev-vdW-DF2 relaxation of a slab in our DFT code (108 atoms): 33 s on 16 vCPUs (AMD EPYC).", "rev-vdW-DF2 single point on a slab in our DFT code, with a search for lower electronic states, 3 runs (108 to 111 atoms): 26 to 388 s each on 16 vCPUs (AMD EPYC).", "r²SCAN+rVV10 single point on a slab in our DFT code, with a search for lower electronic states, 2 runs (108 to 111 atoms): 128 to 142 s each on 16 vCPUs (AMD EPYC).", "optB88-vdW single point on a slab in our DFT code, with a search for lower electronic states, 2 runs (108 to 111 atoms): 47 to 73 s each on 16 vCPUs (AMD EPYC).", "RPBE single point on a slab in our DFT code, with a search for lower electronic states, 2 runs (108 to 111 atoms): 35 to 45 s each on 16 vCPUs (AMD EPYC).", "searches for saddles and their ends with a learned potential, and not DFT (111 atoms): 12 s on one shared H100.", "rev-vdW-DF2 force constants of an adsorbate by finite differences in our DFT code (111 atoms): 250 s on 16 vCPUs (AMD EPYC)."]}